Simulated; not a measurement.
{"formula": "AgCN", "space_group": "R3m", "property": "band gap under pressure", "method": {"name": "r²SCAN+rVV10, from cells of slightly less and more volume with the shape and atoms relaxed, at 0 K", "program": "dft", "known_error": "In our tests of r²SCAN on nine mostly stiff crystals without moments, the gap's dE/d ln V was on average 1.0 eV from the measured one and its dE/dP 7 meV per GPa, though a soft crystal's error per GPa can be many times that."}, "notes": ["Its molecules, chains or layers are only weakly bound to one another, so the modulus, and any slope per GPa, is rough.", "The remaining notes are on the crystal's structure and ground state.", "The gap in r²SCAN+rVV10 is typically 20 to 30% too narrow, by our tests."], "caution": "Some of these results are doubtful; see the notes after them.", "values": {"gap_slope_with_pressure_meV_per_GPa": -168, "gap_slope_with_log_volume_eV": 2.7, "least_direct_gap_slope_with_log_volume_eV": 2.69, "hydrostatic_bulk_modulus_GPa": 16.1}, "structure": {"cell": {"a": 5.757, "c": 5.248}, "sites": [["Ag", "3a", 0, 0, 0], ["C", "3a", 0, 0, 0.3851], ["N", "3a", 0, 0, 0.6063]], "relaxed_in": "r²SCAN+rVV10", "starting_structure": "a calculated one from the Materials Project"}, "ground_state": {"method": "r²SCAN+rVV10", "program": "dft", "energy_above_hull_meV_per_atom": 507, "band_gap_eV": 3.1, "magnetic_order": "none"}, "notes_on_the_results": {"notes": ["With 2% less and more volume (steps of 0.02 in ln V), and the shape and atoms relaxed, the pressure changes by +0.34 and −0.30 GPa, which is a bulk modulus of 16.1 GPa. Each 1% of volume changes a by 0.51% and c by −0.01%.", "The r²SCAN+rVV10 gap changes by −55 meV when squeezed and by +53 meV when stretched, so dE/d ln V is 2.70 eV and dE/dP is −167.8 meV per GPa.", "The least direct gap changes by −54 meV when squeezed and by +53 meV when stretched, so its dE/d ln V is 2.69 eV and its dE/dP is −167.4 meV per GPa.", "In this method a strain lowers the structure's energy, so it is mechanically unstable, and these results are for it with its symmetry kept."]}, "run_times": {"this_property": ["r²SCAN+rVV10 relaxation in a fixed cell, 5 runs (3 atoms, 800 k-points): from 8 s (1 step) to 14 s (4 steps) on 4 vCPUs (AMD EPYC), summing to 52 s.", "r²SCAN+rVV10 single point with band energies, 3 runs (3 atoms, bands at 65 k-points): from 5 s (6×6×6 k-mesh) to 6 s (160 k-points) on 4 vCPUs (AMD EPYC), summing to 17 s.", "Together these used 4.6 vCPU-minutes."]}}